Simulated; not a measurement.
{"formula": "La10Bi8O27", "space_group": "P1", "property": "surface energy and band edges", "of": {"face": "(0 1 0)", "terminations": ["O, with O at 0.13 Å and La2Bi2 at 0.85 Å beneath it as cut", "2 O, with O at 0.60 Å beneath it as cut"]}, "method": {"name": "r²SCAN on a slab", "program": "dft"}, "notes": ["The cut breaks 4.8 La–O (2.46 to 2.54 Å) bonds per nm², for the two new faces together.", "The slab's two sides differ, so its energy and stress are their means, and any pair of numbers is in the order of the terminations.", "The slab is bare and stoichiometric. A learned potential (PET-OMat) chose its cut.", "The values leave out spin–orbit coupling.", "The remaining notes are on the crystal's structure and ground state.", "The gap in r²SCAN is typically 20 to 30% too narrow, by our tests.", "With spin–orbit coupling a gap in r²SCAN is usually too narrow, so it needn't be nearer the real one than the gap without."], "caution": "Some of these results are doubtful; see the notes after them.", "structure": {"cell": {"a": 8.222, "b": 10.399, "c": 10.429, "alpha": 70.92, "beta": 78.59, "gamma": 78.57}, "sites": [["La", "1a", 0, 0, 0], ["La", "1a", 0.0014, 0.6818, 0.3094], ["La", "1a", 0.1707, 0.6763, 0.6381], ["La", "1a", 0.1753, 0.3406, 0.9488], ["La", "1a", 0.3389, 0.6752, 0.9698], ["La", "1a", 0.497, 0.7013, 0.3037], ["La", "1a", 0.5022, 0.0086, 0.9674], ["La", "1a", 0.6756, 0.6463, 0.6429], ["La", "1a", 0.6785, 0.3342, 0.9497], ["La", "1a", 0.8353, 0.6769, 0.9687], ["Bi", "1a", 0.0075, 0.3419, 0.6424], ["Bi", "1a", 0.1725, 0.0029, 0.3022], ["Bi", "1a", 0.3326, 0.3637, 0.2845], ["Bi", "1a", 0.3371, 0.9797, 0.6652], ["Bi", "1a", 0.4979, 0.3438, 0.6406], ["Bi", "1a", 0.6719, 0.0012, 0.3021], ["Bi", "1a", 0.8397, 0.3643, 0.2864], ["Bi", "1a", 0.8373, 0.9808, 0.6658], ["O", "1a", 0.0431, 0.7497, 0.075], ["O", "1a", 0.0712, 0.3894, 0.3207], ["O", "1a", 0.1142, 0.9199, 0.6191], ["O", "1a", 0.1307, 0.5862, 0.8797], ["O", "1a", 0.2032, 0.7845, 0.38], ["O", "1a", 0.2105, 0.0909, 0.081], ["O", "1a", 0.2249, 0.3947, 0.698], ["O", "1a", 0.2651, 0.9378, 0.8766], ["O", "1a", 0.3168, 0.5698, 0.2473], ["O", "1a", 0.3748, 0.3883, 0.0794], ["O", "1a", 0.41, 0.7677, 0.7074], ["O", "1a", 0.4487, 0.9499, 0.2537], ["O", "1a", 0.4641, 0.5655, 0.5521], ["O", "1a", 0.4678, 0.2662, 0.8583], ["O", "1a", 0.5419, 0.7694, 0.0549], ["O", "1a", 0.5602, 0.0284, 0.7241], ["O", "1a", 0.6341, 0.57, 0.893], ["O", "1a", 0.6997, 0.0894, 0.085], ["O", "1a", 0.7083, 0.7828, 0.3913], ["O", "1a", 0.7279, 0.3929, 0.6945], ["O", "1a", 0.7726, 0.5709, 0.2477], ["O", "1a", 0.8247, 0.9386, 0.8773], ["O", "1a", 0.8486, 0.7691, 0.7063], ["O", "1a", 0.8874, 0.385, 0.0819], ["O", "1a", 0.9471, 0.9462, 0.2503], ["O", "1a", 0.9696, 0.2532, 0.8624], ["O", "1a", 0.9745, 0.5599, 0.5581]], "relaxed_in": "r²SCAN", "starting_structure": "a calculated one from the Materials Project", "slab": {"atoms": 135, "thickness_A": 29.2, "surface_cell": {"a": 8.22, "b": 10.43, "gamma": 101.4}}}, "values": {"mean_surface_energy_J_per_m2": null, "ionisation_energy_eV": null, "electron_affinity_eV": null}, "ground_state": {"method": "r²SCAN", "program": "dft", "energy_above_hull_meV_per_atom": 3, "magnetic_order": "none"}, "notes_on_the_results": {"notes": ["As cut, the slab has an electric field inside, from a polar cut or from charge that passes between its sides, and it wasn't relaxed. Another termination of this face needn't have one. Such a field tilts a slab's levels, and makes its energy depend on its thickness. So its figures are unreliable, and none is given as a value.", "The remaining notes are on the crystal's structure and ground state.", "The ground state's band edges weren't searched for again with spin–orbit coupling, so its gap with that may be too wide."], "on_the_method": {"known_error": "None applies, since it gives no value."}}, "run_times": {"this_property": ["The learned potential PET-OMat, first guess at the structure, which DFT may not use (45 atoms): 14 s on 4 vCPUs (AMD EPYC).", "The learned potential PET-OMat, screening and relaxations of candidate slabs, 7 runs: from 13 s (at most 128 atoms) to 6.7 min (at most 200 atoms, 2 faces) on 16 vCPUs, summing to 26 min.", "r²SCAN single point, 13 runs: from 19 s (45 atoms, 18 k-points) to 5.6 min (180 atoms, 6 k-points, cell with vacuum) on 16 vCPUs (AMD EPYC), summing to 32 min.", "r²SCAN single point, 3 runs (135 atoms, cell with vacuum): from 6.3 min (28 k-points) to 8.9 min (42 k-points) on 32 vCPUs (AMD EPYC), summing to 23 min.", "r²SCAN single point with band energies, 2 runs (45 atoms, bands at 1 k-point): 16 s (8 k-points) and 17 s (12 k-points) on 16 vCPUs (AMD EPYC).", "HSE06 single point with band energies (45 atoms, 12 k-points, bands at 2 k-points): 59 s on 32 vCPUs (AMD EPYC).", "Together these used 28 vCPU-hours.", "These runs were for 5 cuts of its faces together."]}}